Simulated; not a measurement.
{"formula": "Ba3SbN", "space_group": "P6_3/mmc", "property": "vacancy", "of": {"defect": "Sb vacancy", "charge": 0}, "method": {"name": "r²SCAN+rVV10 supercell, relaxed in a fixed cell", "program": "dft", "known_error": "In 25 pure metals the vacancy's energy was 0.3 eV from the measured one on average and up to 1.1 eV off, and five vacancies other than O's in compounds with a gap were 0.2 to 1.1 eV too low; no alloy or metallic compound was checked, and of magnetic compounds only two oxides, whose O vacancies were 0.3 and 0.9 eV too high."}, "notes": ["It is in a supercell of 60 atoms that repeats every 13.0 Å.", "In the compound the chemical potential of Sb is at most its element's, and wherever it is lower, the vacancy costs less by as much.", "This functional tends to spread electrons that may really be localised, with a distortion and a deep level, and no starting structure was made to localise a single one.", "Only the neutral defect was calculated, though in a crystal with a gap a charged one may cost less.", "The values leave out spin–orbit coupling.", "The remaining notes are on the crystal's structure and ground state.", "Without spin–orbit coupling, a narrow gap in r²SCAN+rVV10 of a compound of Sb, Te, Hg or Tl can be too wide as well as too narrow."], "caution": "The crystal's structure or ground state is in some doubt; see the notes after the results.", "structure": {"cell": {"a": 7.529, "c": 6.627}, "sites": [["Ba", "6h", 0.8396, 0.6792, 0.25], ["Sb", "2c", "1/3", "2/3", 0.25], ["N", "2a", 0, 0, 0]], "relaxed_in": "r²SCAN+rVV10", "starting_structure": "a calculated one from the Materials Project"}, "values": {"formation_energy_with_its_atom_put_in_its_element_eV": 4.32, "the_same_with_no_atom_moved_eV": 4.47, "element_as": "rhombohedral Sb (space group R-3m)", "change_of_net_moment_muB": null}, "ground_state": {"method": "r²SCAN+rVV10", "program": "dft", "energy_above_hull_meV_per_atom": 0, "magnetic_order": "none"}, "notes_on_the_results": {"notes": ["Relaxing moves the nearest atoms: 12 Ba by 0.06 Å outwards.", "It has no moment in this cell, where both spins share an odd number of electrons equally, though a lone vacancy would have at least one unpaired. The crystal's gap in r²SCAN+rVV10 is 1.05 eV, and the vacancy leaves 2.0 electrons in it, about 0.4 eV above the valence band, and 1.0 electrons in the conduction band or near it. Electrons or holes crowd the band of so small a cell, and an estimate of that, 0.09 eV, has been taken off the energy. Even so, the vacancy's energy can lie 0.5 eV from a lone one's.", "A learned potential (PET-OMat) gave DFT its first guess, and found no other low minimum by pushing the atoms around this vacancy.", "The remaining notes are on the crystal's structure and ground state.", "Learned potentials relaxed some other structures of this formula and put them higher, and DFT didn't calculate them, so one may still be lower."]}, "run_times": {"this_property": ["The learned potential PET-OMat, relaxations of a supercell with a vacancy (59 atoms, 1 defect position): 34 s on 16 vCPUs (AMD EPYC).", "r²SCAN+rVV10 relaxation in a fixed cell, 2 runs (2×2×2 k-mesh, 4 steps): 24 s (59 atoms) and 37 s (60 atoms) on 16 vCPUs (AMD EPYC).", "r²SCAN+rVV10 single point, 4 runs (59 atoms, 2×2×2 k-mesh): from 18 s to 33 s (spin-polarised) on 16 vCPUs (AMD EPYC), summing to 97 s.", "r²SCAN+rVV10 single point (10 atoms, 48 k-points): 9 s on 4 vCPUs (AMD EPYC).", "Together these used 52 vCPU-minutes.", "Its runs, timed or not, include those on the perfect crystal, but not any shared ones behind its element's energy."]}}